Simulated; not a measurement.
{"title": "First ligand exchange, on hydroxylated monoclinic HfO₂(-111), with 2.3 terminal OH and 2.3 bridging OH per nm²: Si₃H₈ binds at O–H and loses SiH₃ as SiH₄", "sort": "first ligand exchange", "process": "Steps of this sort occur in a precursor's half-cycle of atomic layer deposition. These molecules and this surface are one of many combinations that were calculated for comparison, and need not be a working process.", "equation": "O–H* + Si₃H₈ → O–SiH₂(SiH₃)* + SiH₄", "notation": "A star marks what is bound to the surface. SiH₃ is silyl.", "surface": "hydroxylated monoclinic HfO₂(-111), with 2.3 terminal OH and 2.3 bridging OH per nm²", "molecules": ["Si₃H₈, trisilane", "SiH₄, silane"], "series": [{"series": "on several surfaces: Si₃H₈ binds at X–H and loses SiH₃ as SiH₄", "what_changes": "the surface", "here": "hydroxylated monoclinic HfO₂(-111), with 2.3 terminal OH and 2.3 bridging OH per nm²"}, {"series": "on hydroxylated monoclinic HfO₂(-111), with 2.3 terminal OH and 2.3 bridging OH per nm²: SiH₂L₂ binds at O–H and loses L as HL", "what_changes": "the ligand L", "here": "SiH₃"}, {"series": "on hydroxylated monoclinic HfO₂(-111), with 2.3 terminal OH and 2.3 bridging OH per nm²: a precursor of Si binds at O–H and loses SiH₃ as SiH₄", "what_changes": "the rest of the precursor", "here": "Si₃H₈"}], "method": {"slab": "The slab was cut from the bulk crystal, with 3 trilayers, of which the lowest is held. Water was split on it, at places that were sought with the learned potential PET-MAD and ranked in r²SCAN+rVV10. Its back has the same ending, which is held too. The cell has r²SCAN+rVV10's own lattice constants. A terminal OH can lean over to bridge two Hf at almost no change of energy, so an adsorbate can move it. On the like face of ZrO₂ every OH is bridging. For this record DFT relaxed all but the 45 held atoms of the slab's 126 (Hf₃₆H₁₂O₇₈), in a periodic cell of 11.87 by 12.09 Å at 114° (1.31 nm²) that is 27.5 Å high. Any DFT that went into making the slab beforehand, as for its lattice constants, was done in our DFT code, another plane-wave PAW code.", "dft": "Plane-wave PAW DFT in VASP 6.6.1, with a cutoff of 500 eV, the Γ point alone, Gaussian smearing of 0.01 eV and a dipole correction. Each gas is one molecule in a box, at the same cutoff. The PAW datasets are VASP's H_GW, Hf_sv_GW, O_GW_new and Si, whose projectors are applied in real space on slabs. Structures were converged on r²SCAN+rVV10's own forces, to 0.03 eV/Å unless a doubt says otherwise, by our optimiser, in which a learned potential only chooses the next point. Each energy is then a single point from a fresh start, with its total moment held at a whole number. Where a closed shell on a slab had orbitals that polarise easily, or a narrow gap, a start with opposed moments was tried too, and a triplet if that won, if the gap was narrow or, in r²SCAN+rVV10, if one atom had filled and empty levels close together. A molecule with a small gap was tried at other total moments. Other methods began from r²SCAN+rVV10's moments, and on a slab kept an open shell's total. The lowest state is given, and that search can miss a lower one. The values in HSE06-D3(BJ), rev-vdW-DF2 and RPBE are such single points on r²SCAN+rVV10's structures, and not those methods' own minima or saddles. RPBE has no dispersion term, so can put a state that dispersion binds, as it does a large adsorbed molecule, far too high. Short launches in RPBE start each run, seed its spins, and print the charges of r²SCAN+rVV10's orbitals, which they then hold still. Their energies and forces, of which VASP can warn, aren't used.", "search": "Paths were searched with the potential PET-MAD (PET-MAD-S 1.6, learned from r²SCAN without spin), with D3(BJ) added. From 16 choices of reacting atoms it relaxed 284 poses with the bonds half made, tried to climb from 42 of them to saddles, and drove the bonds from 20 other starts, and found 18 paths, repeats included. The choices were of these sorts: at an OH bonded to one Hf, with that group's own hydrogen; at an OH bonded to two Hf, with that group's own hydrogen; at an OH bonded to two Hf, with the proton of a neighbour, an OH bonded to one Hf; at an OH bonded to one Hf, with the proton of a neighbour, an OH bonded to two Hf; at an O atom bonded to three Hf, with the proton of a neighbour, an OH bonded to two Hf; at an O atom bonded to three Hf, with the proton of a neighbour, an OH bonded to one Hf. A second learned potential made 186 further searches for saddles and relaxed 200 poses of the adsorbed gas. 10 of the lowest paths were then tried in DFT. The record gives one that runs downhill from the gas if there is one, and otherwise the lowest, preferring those without side reactions. Each saddle has a negative curvature in DFT, and was followed down on both sides. A lower path, or another reaction altogether, may exist. Any barrier between the gas and the path's start wasn't searched for in DFT.", "zero_point_terms": "They are harmonic, from the vibrations of 14 atoms at and around the reacting bonds, with all the others held. Each is for r²SCAN+rVV10's own states, and needn't suit a method whose value is between others. DFT's are from central differences of 0.03 Å, which soften the turning of an X–H, so that a free H₂'s or HF's reads up to about 200i cm⁻¹. "}, "known_errors": ["This sort of step missed our check against measurements. Against 4 measured apparent activation energies, of silanes with silica's OH and of water with Al–CH₃, with zero-point terms added, r²SCAN+rVV10 was off by 0.27 eV on average (31% of their mean size), and too low in 2. On the same structures the error was 0.26 eV (30%) in HSE06-D3(BJ), 0.28 eV (33%) in rev-vdW-DF2, 0.48 eV (56%) in RPBE. Of 5 differences over 0.3 eV between those cases, r²SCAN+rVV10 had the right sign in 3, and was off by 0.45 eV (55%) on average. One reference was measured in supercritical CO₂, and one is our slope through two measured rates. No barrier of a metal precursor, or on a nitride, was checked. As a rough test of energies, one molecule's ligand exchanges in r²SCAN+rVV10 released this share of a whole cycle's measured heat, which includes the film's condensation: 72% for Al₂O₃. These checks, and any counts of repeated searches, are from calculations in our DFT code, another code. On our DFT code's structures for 81 cases, VASP's barriers and energies differed from that code's by a mean 0.016 eV in r²SCAN+rVV10 (1.4% of their mean size), by 0.009 eV or less in HSE06-D3(BJ) and RPBE (under 1%), and by 0.031 eV in rev-vdW-DF2 (3%). In the 38 quickest of 64 cases that were repeated whole, r²SCAN+rVV10's values differed by a median 0.013 eV (1%). But three of those searches ended with another path or site, and had values up to fourfold, or 1.5 eV, apart.", "In 97 random steps of this kind, searched with one potential, a second search with twice the tries found a path more than 0.1 eV lower, or one with no barrier, in 16, where barriers averaged 0.9 eV. Three slower ones hadn't ended, and neither search can find a mechanism that wasn't among its routes.", "In our DFT code, a finer k-mesh moved barriers and reaction energies by under 0.01 eV on average (under 1%), and by 0.17 eV at most.", "Energies are electronic ones, extrapolated to no smearing, with no zero-point, thermal or entropy terms and no spin–orbit coupling. They hold for this slab and coverage, and the slab's size wasn't varied for this case."], "reacting_bonds": {"site_and_mechanism": "at an OH bonded to one Hf, with that group's own hydrogen", "bonds_to_form": ["H124–Si130", "Si127–O121"], "bonds_to_break": ["O121–H124", "Si127–Si130"]}, "outcome": "One saddle was found on the path.", "values": [{"quantity": "barrier", "definition": "The energy of the saddle less that of the adsorbed complex. The path itself starts 0.05 eV above the latter, and no barrier between those two was calculated.", "eV": {"r²SCAN+rVV10": 0.91, "HSE06-D3(BJ)": 0.87, "rev-vdW-DF2": 0.9, "RPBE": 0.97}, "agreement": "The slab's 3 methods with dispersion span 0.04 eV, or 4% of r²SCAN+rVV10's value.", "zero_point_term_to_add_eV": {"r²SCAN+rVV10": -0.05}}, {"quantity": "saddle's energy from the gas", "definition": "The energy of the saddle less that of the reactants apart. It's negative where the saddle lies below the gas's level.", "eV": {"r²SCAN+rVV10": 0.03, "HSE06-D3(BJ)": -0.18, "rev-vdW-DF2": 0.14, "RPBE": 1.27}, "agreement": "The slab's 3 methods with dispersion disagree on the sign, and span 0.32 eV.", "zero_point_term_to_add_eV": {"r²SCAN+rVV10": 0.02}}, {"quantity": "reverse barrier", "definition": "The energy of the saddle less that of the path's end.", "eV": {"r²SCAN+rVV10": 1.89, "HSE06-D3(BJ)": 1.77, "rev-vdW-DF2": 1.77, "RPBE": 1.52}, "agreement": "The slab's 3 methods with dispersion span 0.12 eV, or 6% of r²SCAN+rVV10's value.", "zero_point_term_to_add_eV": {"r²SCAN+rVV10": -0.01}}, {"quantity": "largest rise", "definition": "Each method's own largest rise from one state to a later one, between the reactants and the products, among the states that it calculated. In r²SCAN+rVV10 it's from the adsorbed complex to the saddle.", "eV": {"r²SCAN+rVV10": 0.91, "HSE06-D3(BJ)": 0.87, "rev-vdW-DF2": 0.9, "RPBE": 1.27}, "agreement": "The slab's 3 methods with dispersion span 0.04 eV, or 4% of r²SCAN+rVV10's value.", "zero_point_term_to_add_eV": {"r²SCAN+rVV10": -0.05}}, {"quantity": "adsorption energy", "definition": "The energy of the adsorbed complex less that of the reactants apart. It's negative where the gas binds, before it reacts. Only places near the reacting sites were searched.", "eV": {"r²SCAN+rVV10": -0.88, "HSE06-D3(BJ)": -1.05, "rev-vdW-DF2": -0.76, "RPBE": 0.3}, "agreement": "The slab's 3 methods with dispersion agree on the sign, and span 0.29 eV, or 33% of r²SCAN+rVV10's value. RPBE, without dispersion, has the opposite sign to r²SCAN+rVV10.", "zero_point_term_to_add_eV": {"r²SCAN+rVV10": 0.06}}, {"quantity": "reaction energy", "definition": "The energy of the products apart less that of the reactants apart. It's negative where the step releases energy. The surface after was relaxed from this path's end, and may not be in its lowest form.", "eV": {"r²SCAN+rVV10": -1.39, "HSE06-D3(BJ)": -1.4, "rev-vdW-DF2": -1.23, "RPBE": -0.42}, "agreement": "The slab's 3 methods with dispersion agree on the sign, and span 0.17 eV, or 12% of r²SCAN+rVV10's value. RPBE, without dispersion, has the same sign as r²SCAN+rVV10.", "zero_point_term_to_add_eV": {"r²SCAN+rVV10": -0.03}}, {"quantity": "reaction energy before anything leaves", "definition": "The energy of the path's end less that of the reactants apart.", "eV": {"r²SCAN+rVV10": -1.86, "HSE06-D3(BJ)": -1.95, "rev-vdW-DF2": -1.63, "RPBE": -0.25}, "agreement": "The slab's 3 methods with dispersion agree on the sign, and span 0.32 eV, or 17% of r²SCAN+rVV10's value. RPBE, without dispersion, has the same sign as r²SCAN+rVV10.", "zero_point_term_to_add_eV": {"r²SCAN+rVV10": 0.03}}, {"quantity": "desorption energy of what leaves", "definition": "The energy of the products apart less that of the path's end. It includes the surface's relaxation afterwards, and no barrier to it was searched for.", "eV": {"r²SCAN+rVV10": 0.47, "HSE06-D3(BJ)": 0.55, "rev-vdW-DF2": 0.41, "RPBE": -0.16}, "agreement": "The slab's 3 methods with dispersion agree on the sign, and span 0.14 eV, or 30% of r²SCAN+rVV10's value. RPBE, without dispersion, has the opposite sign to r²SCAN+rVV10.", "zero_point_term_to_add_eV": {"r²SCAN+rVV10": -0.06}}], "rate_constants": {"about": "log₁₀ of rates in s⁻¹ over one saddle at one site, by harmonic transition-state theory. Each takes its method's energies, and r²SCAN+rVV10's quantum vibrations of the atoms that the zero-point terms cover, with those under 50 cm⁻¹ raised to that. The spread is that of the methods with dispersion. It isn't the whole error, since tunnelling, other paths, anharmonic motion and the other atoms' entropy are left out. None is given where a barrier is too low for the theory, or from a molecule that the method binds by under 3kT. They haven't been checked against measurements, and aren't rates of growth or etching.", "tables": [{"of": "From the gas over the saddle. It's for a free site and an ideal gas at 1 Torr, and holds while adsorbed molecules mostly desorb again. None is given where they would mostly fill the site.", "rates": [{"celsius": 100, "log10_per_second": {"r²SCAN+rVV10": -1.0, "HSE06-D3(BJ)": null, "rev-vdW-DF2": -2.5, "RPBE": -17.8}}, {"celsius": 200, "log10_per_second": {"r²SCAN+rVV10": -0.9, "HSE06-D3(BJ)": 1.4, "rev-vdW-DF2": -2.0, "RPBE": -14.0}, "spread_in_decades": 3.4}, {"celsius": 300, "log10_per_second": {"r²SCAN+rVV10": -0.7, "HSE06-D3(BJ)": 1.1, "rev-vdW-DF2": -1.7, "RPBE": -11.6}, "spread_in_decades": 2.8}, {"celsius": 400, "log10_per_second": {"r²SCAN+rVV10": -0.6, "HSE06-D3(BJ)": 1.0, "rev-vdW-DF2": -1.4, "RPBE": -9.9}, "spread_in_decades": 2.4}]}, {"of": "From the adsorbed complex over the saddle. The molecule can desorb instead, so this doesn't rank gases by how readily they react.", "rates": [{"celsius": 100, "log10_per_second": {"r²SCAN+rVV10": 1.0, "HSE06-D3(BJ)": 1.4, "rev-vdW-DF2": 1.0, "RPBE": null}, "spread_in_decades": 0.4}, {"celsius": 200, "log10_per_second": {"r²SCAN+rVV10": 3.4, "HSE06-D3(BJ)": 3.8, "rev-vdW-DF2": 3.4, "RPBE": null}, "spread_in_decades": 0.4}, {"celsius": 300, "log10_per_second": {"r²SCAN+rVV10": 5.0, "HSE06-D3(BJ)": 5.3, "rev-vdW-DF2": 5.0, "RPBE": null}, "spread_in_decades": 0.3}, {"celsius": 400, "log10_per_second": {"r²SCAN+rVV10": 6.1, "HSE06-D3(BJ)": 6.4, "rev-vdW-DF2": 6.1, "RPBE": null}, "spread_in_decades": 0.3}]}, {"of": "Backwards from the path's end over the saddle. The molecule can desorb instead, so this doesn't rank gases by how readily they react.", "rates": [{"celsius": 100, "log10_per_second": {"r²SCAN+rVV10": -12.8, "HSE06-D3(BJ)": -11.2, "rev-vdW-DF2": -11.2, "RPBE": null}, "spread_in_decades": 1.6}, {"celsius": 200, "log10_per_second": {"r²SCAN+rVV10": -7.4, "HSE06-D3(BJ)": -6.1, "rev-vdW-DF2": -6.1, "RPBE": null}, "spread_in_decades": 1.3}, {"celsius": 300, "log10_per_second": {"r²SCAN+rVV10": -3.9, "HSE06-D3(BJ)": -2.8, "rev-vdW-DF2": -2.8, "RPBE": null}, "spread_in_decades": 1.1}, {"celsius": 400, "log10_per_second": {"r²SCAN+rVV10": -1.4, "HSE06-D3(BJ)": -0.5, "rev-vdW-DF2": -0.5, "RPBE": null}, "spread_in_decades": 0.9}]}]}, "notes": ["A separate search over sites and conformers found no product of this equation alone that lies more than 0.05 eV below this path's.", "HSE06-D3(BJ)'s exact exchange is on VASP's coarser grid (PRECFOCK = Fast). "], "states": {"about": "All of these are r²SCAN+rVV10's, unless a key names another method. An atom's number is its place in the cell, and a bonded neighbour is any atom within about 1.3 times the sum of the covalent radii, which at a saddle can be a mere contact. Energies count from the surface before the step, with any arriving gas far away. An imaginary wavenumber is from DFT's curvature along a direction that the optimiser's model gave, so its size is roughly a lower limit. Stiff vibrations are the harmonic ones above 1300 cm⁻¹, of the atoms around the reacting bonds alone. A slab's gap and edges are those of the whole thin slab at its k-points, surface states and underside included, so they aren't the material's own. Where a molecule has no bound empty level, its LUMO is a state of its box. The dipole is the whole cell's, and is positive where its positive end is on top. Bader's charges are left out where their basins were doubtful, and on a slab with covalent bonds between like atoms, where their signs can mislead. Hirshfeld's are on another scale, and are usually several times smaller. ", "in_order": [{"state": "the surface before the step", "is": "a minimum", "lengths_Å": {"O121–H124": 0.96}, "stiff_vibrations_per_cm": [3812], "bonded_neighbours_Å": {"O121": "H124 0.96, Hf97 2.04", "H124": "O121 0.96"}, "hirshfeld_charges_e": {"O121": -0.36, "H124": 0.14}, "gap_eV": {"r²SCAN+rVV10": 4.84, "HSE06-D3(BJ)": 5.93}, "band_edges_from_the_vacuum_eV": {"r²SCAN+rVV10": {"highest_filled": -7.02, "lowest_empty": -2.18}, "HSE06-D3(BJ)": {"highest_filled": -7.75, "lowest_empty": -1.82}}, "dipole_e_Å": 0.01}, {"state": "the arriving gas", "is": "a molecule of Si₃H₈", "lengths_Å": {"Si127–Si130": 2.33}, "stiff_vibrations_per_cm": [2191, 2200, 2205, 2210, 2218, 2220, 2220, 2224], "bonded_neighbours_Å": {"Si127": "H128 1.49, H129 1.49, Si130 2.33, Si134 2.33", "Si130": "H132 1.48, H133 1.48, H131 1.48, Si127 2.33"}, "hirshfeld_charges_e": {"Si127": 0.14, "Si130": 0.21}, "homo_lumo_gap_eV": {"r²SCAN+rVV10": 6.36, "HSE06-D3(BJ)": 6.9}}, {"state": "the adsorbed complex", "is": "a minimum off the path, the lowest that was found with the gas whole, which may lie at another site", "energy_eV": -0.88, "lengths_Å": {"Si127–Si130": 2.34, "H129–Hf102": 2.28, "H133–Hf107": 2.33}, "bonded_neighbours_Å": {"Si127": "H129 1.49, H128 1.49, Si134 2.34, Si130 2.34", "H129": "Si127 1.49, Hf102 2.28", "Si130": "H132 1.48, H131 1.49, H133 1.50, Si127 2.34", "H133": "Si130 1.50, Hf107 2.33"}, "hirshfeld_charges_e": {"Si127": 0.19, "H129": -0.08, "Si130": 0.25, "H133": -0.08}, "gap_eV": {"r²SCAN+rVV10": 4.82, "HSE06-D3(BJ)": 5.91}, "dipole_e_Å": 0.15, "other_bonds_since_the_reactants": "Hf102–H129 and Hf107–H133 formed"}, {"state": "the path's start", "is": "a minimum", "energy_eV": -0.82, "lengths_Å": {"H124–Si130": 2.97, "Si127–O121": 3.12, "O121–H124": 0.96, "Si127–Si130": 2.34}, "other_bonds_since_the_reactants": "Hf101–H128 formed"}, {"state": "the saddle", "is": "a saddle", "energy_eV": 0.03, "lengths_Å": {"H124–Si130": 2.31, "Si127–O121": 1.73, "O121–H124": 1.0, "Si127–Si130": 3.01}, "angles_deg": {"O121–H124–Si130": 137, "Si127–Si130–H124": 45, "H124–O121–Si127": 98, "Si130–Si127–O121": 77}, "bonded_neighbours_Å": {"O121": "H124 1.00, Si127 1.73, Hf97 2.21", "H124": "O121 1.00", "Si127": "H129 1.47, H128 1.54, O121 1.73, Si134 2.33", "Si130": "H131 1.50, H132 1.50, H133 1.55"}, "hirshfeld_charges_e": {"O121": -0.25, "H124": 0.09, "Si127": 0.26, "Si130": 0.11}, "gap_eV": {"r²SCAN+rVV10": 2.9, "HSE06-D3(BJ)": 3.59}, "dipole_e_Å": -0.23, "other_bonds_since_the_reactants": "Hf107–H133 formed"}, {"state": "the path's end", "is": "a minimum", "energy_eV": -1.86, "lengths_Å": {"H124–Si130": 1.5, "Si127–O121": 1.61, "O121–H124": 3.07, "Si127–Si130": 4.29}, "bonded_neighbours_Å": {"O121": "Si127 1.61, Hf97 2.07", "H124": "Si130 1.50, Hf107 2.28", "Si127": "H129 1.49, H128 1.52, O121 1.61, Si134 2.36", "Si130": "H131 1.48, H133 1.48, H132 1.48, H124 1.50"}, "hirshfeld_charges_e": {"O121": -0.38, "H124": -0.08, "Si127": 0.32, "Si130": 0.33}, "gap_eV": {"r²SCAN+rVV10": 4.82, "HSE06-D3(BJ)": 5.92}, "dipole_e_Å": 0.2, "other_bonds_since_the_reactants": "Hf101–H128, Hf107–H124 and Hf108–H137 formed"}, {"state": "the surface after the step", "is": "a minimum", "lengths_Å": {"Si127–O121": 1.61}, "stiff_vibrations_per_cm": [2037, 2121, 2192, 2209, 2230], "bonded_neighbours_Å": {"O121": "Si127 1.61, Hf97 2.06", "Si127": "H129 1.49, H128 1.52, O121 1.61, Si134 2.36"}, "hirshfeld_charges_e": {"O121": -0.39, "Si127": 0.33}, "gap_eV": {"r²SCAN+rVV10": 4.82, "HSE06-D3(BJ)": 5.9}, "band_edges_from_the_vacuum_eV": {"r²SCAN+rVV10": {"highest_filled": -6.88, "lowest_empty": -2.06}, "HSE06-D3(BJ)": {"highest_filled": -7.56, "lowest_empty": -1.67}}, "dipole_e_Å": 0.1, "other_bonds_since_the_reactants": "Hf101–H128 and Hf108–H137 formed"}, {"state": "the leaving gas", "is": "a molecule of SiH₄", "lengths_Å": {"H124–Si130": 1.48}, "stiff_vibrations_per_cm": [2232, 2241, 2243, 2244], "bonded_neighbours_Å": {"H124": "Si130 1.48", "Si130": "H132 1.48, H124 1.48, H133 1.48, H131 1.48"}, "hirshfeld_charges_e": {"H124": -0.07, "Si130": 0.29}, "homo_lumo_gap_eV": {"r²SCAN+rVV10": 8.76, "HSE06-D3(BJ)": 9.02}}]}, "structures": {"about": "Positions in Å of the reacting groups and the atoms that hold them, with the vacuum along +z. The slab is periodic in its plane, so two bonded atoms may be printed a cell apart. The minima and saddles are r²SCAN+rVV10's.", "the path's start": "Hf97 8.24 9.29 14.78; Hf101 5.14 10.57 14.83; Hf107 11.27 10.83 15.04; Hf108 5.00 7.15 15.07; O121 7.96 8.70 16.75; H124 8.80 8.61 17.22; Si127 5.89 10.32 18.43; H128 5.54 10.71 17.04; H129 4.93 11.12 19.25; Si130 8.09 11.01 18.82; H131 8.09 12.20 19.71; H132 8.84 9.92 19.51; H133 8.79 11.35 17.56; Si134 5.40 8.05 18.74; H135 4.78 7.48 17.50; H136 4.37 7.88 19.79; H137 6.58 7.24 19.07", "the saddle": "Hf97 8.27 9.31 14.66; Hf101 5.15 10.56 14.87; Hf107 11.26 10.86 15.16; Hf108 4.99 7.15 15.03; O121 7.99 9.23 16.85; H124 8.90 9.32 17.27; Si127 7.17 10.44 17.80; H128 5.80 10.19 17.13; H129 7.37 11.87 17.54; Si130 10.08 10.96 18.40; H131 10.00 12.41 18.73; H132 11.04 10.40 19.41; H133 11.11 11.07 17.26; Si134 7.04 9.82 20.04; H135 5.63 9.69 20.52; H136 7.73 10.85 20.85; H137 7.71 8.51 20.21", "the path's end": "Hf97 8.27 9.31 14.78; Hf101 5.14 10.58 14.83; Hf107 11.27 10.83 15.08; Hf108 4.99 7.15 15.07; O121 7.98 9.10 16.81; H124 10.60 10.65 17.25; Si127 6.71 9.51 17.72; H128 5.79 10.52 17.06; H129 7.12 10.18 18.98; Si130 10.34 11.71 18.28; H131 8.99 12.25 18.10; H132 10.45 11.00 19.57; H133 11.40 12.74 18.18; Si134 5.21 7.82 18.39; H135 4.15 8.47 19.21; H136 5.84 6.74 19.18; H137 4.46 7.11 17.30"}, "run_times": ["search for the step's paths with the learned potential PET-MAD and D3(BJ) (137 atoms): 9,883 s on 16 vCPUs (AMD EPYC).", "first guesses at the step's saddles with the learned potential PET-MAD and D3(BJ) (137 atoms): 321 s on 16 vCPUs (Intel Xeon).", "searches for saddles and their ends with a learned potential, and not DFT, 3 runs (137 atoms): 33 to 775 s each on one shared H100.", "turning groups about their bonds, with no energies: 2 s on 4 vCPUs (AMD EPYC).", "relaxations with a learned potential, and not DFT, 2 runs (132 to 137 atoms): 40 to 42 s each on one shared H100.", "checks of the proposed structures with the learned potential PET-MAD and D3(BJ), 2 runs (137 atoms): 59 to 759 s each on 8 vCPUs (AMD EPYC).", "r²SCAN+rVV10 relaxation in VASP, with the learned potential PET-MAD choosing the steps (126 atoms): 1,140 s on 16 vCPUs (Intel Xeon).", "r²SCAN+rVV10 single point in VASP, after a rough start in RPBE, 13 runs (126 to 137 atoms): 338 to 893 s each on 32 vCPUs (AMD EPYC, Intel Xeon).", "r²SCAN+rVV10 relaxation of a molecule in VASP, with the learned potential PET-MAD choosing the steps, 3 runs (5 to 11 atoms): 126 to 132 s each on 8 vCPUs (AMD EPYC, Intel Xeon).", "r²SCAN+rVV10 single point of a molecule in VASP, after a rough start in RPBE, 3 runs (5 to 11 atoms): 102 to 106 s each on 8 vCPUs (AMD EPYC, Intel Xeon).", "r²SCAN+rVV10 search for saddles and their ends in VASP, with the learned potential PET-MAD choosing the steps (137 atoms): 36,717 s on 32 vCPUs (AMD EPYC).", "r²SCAN+rVV10 relaxation in VASP, with the learned potential PET-MAD choosing the steps, 9 runs (132 to 137 atoms): 644 to 1,074 s each on 32 vCPUs (AMD EPYC, Intel Xeon).", "search for the lowest product with the learned potential PET-MAD and D3(BJ) (137 atoms): 721 s on 16 vCPUs (AMD EPYC).", "relaxations with the learned potential PET-MAD and D3(BJ) (132 atoms): 123 s on 16 vCPUs (Intel Xeon).", "rev-vdW-DF2 single point of a molecule in VASP, after a rough start in RPBE, 2 runs (5 to 11 atoms): 42 to 90 s each on 8 vCPUs (AMD EPYC, Intel Xeon).", "RPBE single point of a molecule in VASP, after a rough start in RPBE, 2 runs (5 to 11 atoms): 21 to 52 s each on 8 vCPUs (AMD EPYC, Intel Xeon).", "HSE06-D3(BJ) single point of a molecule in VASP, after a rough start in RPBE, 2 runs (5 to 11 atoms): 28 to 57 s each on 8 vCPUs (AMD EPYC, Intel Xeon).", "rev-vdW-DF2 single point in VASP, after a rough start in RPBE, 5 runs (126 to 137 atoms): 826 to 1,051 s each on 16 vCPUs (AMD EPYC, Intel Xeon).", "RPBE single point in VASP, after a rough start in RPBE, 5 runs (126 to 137 atoms): 729 to 1,001 s each on 16 vCPUs (AMD EPYC, Intel Xeon).", "HSE06-D3(BJ) single point in VASP, after a rough start in RPBE, 5 runs (126 to 137 atoms): 1,432 to 5,445 s each on 32 vCPUs (AMD EPYC, Intel Xeon).", "r²SCAN+rVV10 force constants by finite differences in VASP, 5 runs (126 to 137 atoms): 3,123 to 10,020 s each on 32 vCPUs (AMD EPYC, Intel Xeon).", "r²SCAN+rVV10 force constants by finite differences in VASP, 2 runs (5 to 11 atoms): 847 to 2,807 s each on 8 vCPUs (AMD EPYC, Intel Xeon)."]}